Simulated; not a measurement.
{"formula": "K2UCl6", "space_group": "P-1", "property": "lattice thermal conductivity", "of": {"temperature_K": 600}, "method": {"name": "the phonons' Boltzmann equation with three-phonon, four-phonon and isotope scattering but none by spins, and wave-like tunnelling between branches, on forces from r²SCAN+U", "program": "The DFT code, phono3py 4.13 and FourPhonon 1.3, with our own scripts for the force constants", "known_error": "In our tests near 300 K, some in PBEsol, crystals that were too anharmonic for this method or had imaginary modes came out at 0.3 to 4 times the measured value."}, "notes": ["The crystal is taken as perfectly ordered, and any mixing of its elements on one kind of site, as in a solid solution, would usually lower the conductivity, and greatly if their masses differ widely.", "The forces are those of the ferromagnetic state that was calculated, at 0 K. Heat that the spins carry is left out, and so is their scattering of phonons. That scattering would lower the lattice's part, above all where the spins are disordered. In our test at 300 K, MnF₂, MnO and MnTe, and NiO and Fe₂O₃ with a U, came out at 0.7 to 1.4 times their measured conductivities, but Cr₂O₃ at 3.4 times.", "An element's sites are numbered in the order in which the structure lists them.", "Wavevectors q are in the reciprocal axes of the conventional cell.", "The vibrations are calculated without spin–orbit coupling, which can shift them with such heavy atoms.", "The remaining notes are on the crystal's structure and ground state.", "The ground state's moments on uranium are the spins alone, without the orbital moments that spin–orbit coupling brings. The real moments on uranium, and their order, may be quite different, or they may vanish.", "An order of f orbitals can distort a crystal far more here than it really does.", "In our tests on UO₂, CeO₂ and CeF₃, the gap in r²SCAN+U was about 1 to 3 eV too narrow (against the measured gaps in Chen and Kaltsoyannis, J. Phys. Chem. C 126, 11426, 2022; Lukens et al., Chemical Science, 2023; and Itoh et al., Journal of Luminescence, 2009).", "With spin–orbit coupling a gap in r²SCAN+U is usually too narrow, so it needn't be nearer the real one than the gap without.", "r²SCAN+U can choose the wrong magnetic order, or give one to a crystal that really has none."], "caution": "Some of these results are doubtful; see the notes after them.", "values": {"conductivity_W_per_m_K": null}, "structure": {"cell": {"a": 6.381, "b": 7.552, "c": 7.636, "alpha": 60.4, "beta": 65.81, "gamma": 80.97}, "sites": [["K", "2i", 0.1574, 0.6738, 0.6144], ["U", "1a", 0, 0, 0], ["Cl", "2i", 0.2235, 0.0738, 0.1815], ["Cl", "2i", 0.2289, 0.6789, 0.0012], ["Cl", "2i", 0.2805, 0.2538, 0.5935]], "relaxed_in": "r²SCAN+U (U = 1 eV on uranium)", "starting_structure": "a calculated one, made by putting other elements into a structure from the Materials Project or the Crystallography Open Database and relaxing it with the learned potential PET-OMat"}, "ground_state": {"method": "r²SCAN+U", "program": "dft", "energy_above_hull_meV_per_atom": 9, "magnetic_order": "ferromagnetic", "kind_of_order_is_decided_in_this_method": false}, "notes_on_the_results": {"notes": ["The conductivity isn't settled, since in displacements as large as thermal motion's at 600 K the cubic forces are 35.3% of the harmonic ones, and we trust force constants of the lattice at rest only up to 30%. The fitted force constants give no imaginary phonon.", "Its phonons' widths are on average 42.2% of their frequencies, counting none as over 100%, where we trust this perturbation theory only up to 8%. Without four-phonon scattering, whose calculated rates are unsure once they are so high, the mean width would be 22.5%. The solution itself came to 0.27 W/(m K), as a mean over directions. That and the figures below may be far off, and count as no values. In our tests, crystals that were too anharmonic mostly came out at 0.4 to 0.9 times their measured conductivities, but CuI at 4 times. The force constants were fitted to the forces in 158 randomly displaced supercells, with Born charges found by perturbation theory with PBEsol+U, on the crystal as relaxed in that, with a U of 4 eV on uranium.", "By direction, the solution came to 0.23 W/(m K) along a, 0.30 along b and 0.27 along c, and its principal values are 0.22, 0.27 and 0.31. The lowest lies 14° from the normal to b and c.", "The heat capacity is 1.27 MJ/(m³ K). In displacements as large as classical thermal motion's, the cubic forces are 35% of the harmonic ones. The strongest bonds set that figure, which says little of a loosely held atom. Over all the modes, most of which carry little heat, the phonons' widths are on average 42.2% of their frequencies, and would be 22.5% without four-phonon scattering. Four-phonon collisions make 49% of the scattering of those that carry the heat.", "Half of the heat is carried by phonons below 25 cm⁻¹, and nine tenths below 260, in a spectrum that reaches 296 and whose widest gap runs from 162 to 213. Half is carried by free paths of over 0.70 nm, in modes that hold 2.6% of the heat capacity. Half is carried by phonons that are faster than 1.1 km/s, and half by those that live longer than 0.57 ps. These medians follow whichever modes still carry the heat, so more scattering can raise them.", "By frequency, in steps of 50 cm⁻¹ from zero, the shares of the heat are 63, 12, 7, 1, 6 and 11%. By branch, counted from the lowest at each wavevector, the first 6 carry 17, 25, 18, 2, 2 and 2%, and the other 21 together 34%.", "These are the 8 modes with the largest shares of the heat on this mesh of 1,089 wavevectors, each with its number of equivalent wavevectors, its frequency, speed and lifetime, and their joint share: branch 3 at q = (0, 1/11, 0), ×2, 11 cm⁻¹, 2.3 km/s, 6.0 ps, 2.1%; branch 2 at q = (1/11, 1/11, 1/9), ×2, 8 cm⁻¹, 1.5 km/s, 8.6 ps, 1.4%; branch 2 at q = (0, 1/11, 0), ×2, 6 cm⁻¹, 1.3 km/s, 12 ps, 1.4%; branch 2 at q = (1/11, 0, 0), ×2, 5 cm⁻¹, 1.2 km/s, 12 ps, 1.2%; branch 1 at q = (0, 1/11, 0), ×2, 5 cm⁻¹, 1.1 km/s, 14 ps, 1.2%; branch 3 at q = (1/11, 0, 0), ×2, 12 cm⁻¹, 2.5 km/s, 2.4 ps, 1.1%; branch 3 at q = (0, 1/11, 1/9), ×2, 11 cm⁻¹, 1.9 km/s, 3.4 ps, 0.9%; branch 3 at q = (1/11, 1/11, 1/9), ×2, 13 cm⁻¹, 2.3 km/s, 2.0 ps, 0.8%. The modes nearest Γ also stand for the longer waves that the mesh misses, so their shares, and those of the lowest frequencies, depend on the mesh. The four-phonon rates are sampled at random, so the lifetime and share of a mode that is scattered mostly that way can be far off.", "It would be 26% higher without four-phonon scattering, the same with one isotope of each element, and the same by relaxation times, which treat every collision as resisting the flow. Tunnelling between modes gives 76% of it, or 0.20 W/(m K), which is left out of the shares of the heat above. Our own correction for the longest sound waves, which phono3py's mesh samples poorly, gives 2% of the conductivity. In grains of 100 nm, whose walls scatter every phonon, it is 0.27 W/(m K), or 100% as much. That includes 0.20 W/(m K) of tunnelling, which was calculated again with the walls' scattering added to the modes' widths. Of the heat in those grains, tunnelling aside, half is carried below 25 cm⁻¹ and nine tenths below 261, and the lowest three branches carry 59%. With tunnelling, the conductivity within such a grain is 0.23 W/(m K) along a, 0.30 along b and 0.27 along c. Tunnelling isn't calculated again for the mean values without four-phonon scattering and with one isotope of each element, but is held at 0.20 W/(m K).", "By the fitted force constants, the lowest optical mode at Γ is 52 cm⁻¹, with 63% of its kinetic energy on Cl (32% on Cl2 and 16% on Cl3) and 37% on K; and the lowest mode of the waves that double the cell, at q = (1/2, 0, 0), is 12 cm⁻¹, with 44% of its kinetic energy on U, 39% on Cl (15% on Cl1 and 15% on Cl2) and 17% on K. Under 40 cm⁻¹ the fit can be off by tens of cm⁻¹, and can hide a weak instability. A mode can be low because its atoms are heavy, so these shares needn't show which atom is held most loosely.", "At 600 K its phonons are strongly damped. Heat then also shifts their frequencies, which is left out, and can change the value by a third or more.", "In its harmonic spectrum, by frozen waves, a mode at Γ or on the zone's boundary is too soft, beside the calculation's noise, to be sure of its frequency or that it's real.", "The remaining notes are on the crystal's structure and ground state.", "The crystal's relaxation moved far from the starting structure.", "The crystal's relaxation began in space group C2/m with 9 atoms in the primitive cell, and didn't keep that symmetry.", "The crystal lies 9 meV per atom above another structure of this formula, one from Alexandria in space group P2_1/c.", "The magnetic order is undecided, since the lowest states are too close to rank with confidence."]}, "run_times": {"this_property": ["Drawing of randomly displaced supercells: 1 s on 4 vCPUs (AMD EPYC).", "r²SCAN+U single point, 162 runs (spin-polarised): from 98 s (27 atoms, 2×2×2 k-mesh) to 58 min (45 atoms, 2×2×2 k-mesh) on 16 vCPUs, summing to 37 h.", "PBEsol+U single point, 4 runs (9 atoms, spin-polarised): from 12 s (3×3×3 k-mesh, light settings) to 4.7 min (36 k-points) on 4 vCPUs (Intel Xeon), summing to 5.6 min.", "PBEsol+U single point (9 atoms, 150 k-points, spin-polarised): 37 s on 16 vCPUs (Intel Xeon).", "PBEsol+U search for the lowest filling of the orbitals, 2 runs (9 atoms, 12 k-points, spin-polarised, light settings): 46 s to 2.1 min each on 4 vCPUs (Intel Xeon).", "PBEsol+U relaxation (9 atoms, 36 k-points, spin-polarised, 6 steps): 67 s on 16 vCPUs (Intel Xeon).", "PBEsol+U single point with band energies, 2 runs (9 atoms, 150 k-points, spin-polarised): 24 s (bands at 156 k-points) and 31 s (bands at 15 k-points) on 16 vCPUs.", "PBEsol+U DFPT permittivity and Born charges with their ground state (9 atoms, 36 k-points, 4×4×4 k-mesh for the field's response in a reduced basis, 288-point k-mesh for the sum of the electric susceptibility, spin-polarised): 2.6 min on 16 vCPUs (Intel Xeon).", "phono3py and FourPhonon, phonon Boltzmann transport with three-phonon scattering and randomly sampled four-phonon processes, after a fit of force constants to given forces (9 atoms, 1,089 three-phonon q-points): 8.5 min on 16 vCPUs (Intel Xeon).", "Together these used 591 vCPU-hours."]}}